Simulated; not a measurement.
{"formula": "TiCo6Al5", "space_group": "Cmmm", "property": "electric field gradients and quadrupole couplings", "method": {"name": "r²SCAN", "program": "dft", "known_error": "In our tests on 74 crystals, none a known magnet or with a U, 83 quadrupole couplings lay typically 10% from the measured ones, but small ones can be far off, and in four salts with nearly degenerate d orbitals Fe's Mössbauer splittings were mostly 1.6 to 3 times too large."}, "notes": ["The gradients are for atoms at rest. Vzz is the tensor's principal value of largest size. A coupling is the size of eQVzz/h, for the isotope's tabulated quadrupole moment Q (Stone, IAEA, INDC(NDS)-0833, 2021). A site's number counts its element's sites in the structure's order.", "The gradients are those of the magnetic state, whose order, uneven filling of the orbitals or slight distortion can give a site a gradient or an asymmetry that the structure's symmetry forbids. Where it makes a site's atoms differ, the largest is given. An NQR line leaves out the hyperfine field of that order, which would split it.", "The remaining notes are on the crystal's structure and ground state.", "r²SCAN puts the magnetic metals Cr, Fe and Co too low in energy beside many of their compounds, so one that has been made can seem unstable, most of all where that element is among its competing phases.", "r²SCAN can give a metal moments that are too large, or that the real one lacks, and can choose the wrong order."], "caution": "Some of these results are doubtful; see the notes after them.", "values": {"sites": {"Ti": {"Vzz_1e21_V_per_m2": -0.2, "asymmetry": 0.93, "isotope": "49Ti", "quadrupole_coupling_size_MHz": 1.21, "highest_NQR_line_MHz": 0.235}, "Co1": {"Vzz_1e21_V_per_m2": 1.89, "asymmetry": 0.07, "isotope": "59Co", "quadrupole_coupling_size_MHz": 19.2, "highest_NQR_line_MHz": 4.12}, "Co2": {"Vzz_1e21_V_per_m2": 1.65, "asymmetry": 0.37, "isotope": "59Co", "quadrupole_coupling_size_MHz": 16.7, "highest_NQR_line_MHz": 3.53}, "Al1": {"Vzz_1e21_V_per_m2": -1.06, "asymmetry": 0.09, "Vzz_axis": "along c", "isotope": "27Al", "quadrupole_coupling_size_MHz": 3.75, "highest_NQR_line_MHz": 1.12}, "Al2": {"Vzz_1e21_V_per_m2": 0.63, "asymmetry": 0.18, "Vzz_axis": "along c", "isotope": "27Al", "quadrupole_coupling_size_MHz": 2.23, "highest_NQR_line_MHz": 0.665}, "Al3": {"Vzz_1e21_V_per_m2": 0.2, "asymmetry": 0.21, "Vzz_axis": "along c", "isotope": "27Al", "quadrupole_coupling_size_MHz": 0.724, "highest_NQR_line_MHz": 0.215}}}, "structure": {"cell": {"a": 4.074, "b": 12.224, "c": 5.634}, "sites": [["Ti", "2a", 0, 0, 0], ["Co", "4l", 0, 0.5, 0.2516], ["Co", "8n", 0, 0.1666, 0.2518], ["Al", "2d", 0, 0, 0.5], ["Al", "4i", 0, 0.3321, 0], ["Al", "4j", 0, 0.3338, 0.5]], "relaxed_in": "r²SCAN", "starting_structure": "a calculated one from the Alexandria database"}, "ground_state": {"method": "r²SCAN", "program": "dft", "energy_above_hull_meV_per_atom": 16, "magnetic_order": "antiferromagnetic"}, "notes_on_the_results": {"notes": ["By Löwdin's projections, Al1's p orbital along the axis of Vzz holds 0.94 electrons, and the two across it 0.81 each on average; Al2's p orbital along the axis of Vzz holds 0.79 electrons, and the two across it 0.87 each on average; Al3's p orbital along the axis of Vzz holds 0.80 electrons, and the two across it 0.82 each on average. These counts move charge from anions to cations, so they compare only between sites with like neighbours, and to about 0.03 electron. In our tests an imbalance of under 0.2 electron followed the gradient poorly.", "At Ti, Co1 and Co2, a coarser mesh of k-points may change the gradient by up to a quarter, or by 0.04 × 10²¹ V/m² where it is small.", "Where the asymmetry is near 1, Vzz's sign and axis say little."]}, "run_times": {"this_property": ["r²SCAN single point with electric field gradients, 2 runs (12 atoms, spin-polarised): 75 s (576 k-points) and 87 s (1,344 k-points) on 16 vCPUs (AMD EPYC).", "r²SCAN single point (12 atoms, 576 k-points, spin-polarised): 70 s on 16 vCPUs (AMD EPYC).", "Together these used 62 vCPU-minutes."]}}